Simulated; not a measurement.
{"formula": "Ag4MnTe4", "space_group": "I-42m", "property": "lattice thermal conductivity", "of": {"temperature_K": 600}, "method": {"name": "the phonons' Boltzmann equation with three-phonon, four-phonon and isotope scattering but none by electrons or spins, and wave-like tunnelling between branches, on forces from r²SCAN+rVV10", "program": "The DFT code, phono3py 4.13 and FourPhonon 1.3, with our own scripts for the force constants", "known_error": "In our tests near 300 K, some in PBEsol, crystals that were too anharmonic for this method or had imaginary modes came out at 0.3 to 4 times the measured value."}, "notes": ["The crystal is taken as perfectly ordered, and any mixing of its elements on one kind of site, as in a solid solution, would usually lower the conductivity, and greatly if their masses differ widely.", "An element's sites are numbered in the order in which the structure lists them.", "The supercells' electrons are smeared by 0.2 eV, which weakens any anomaly that comes from the Fermi surface.", "Wavevectors q are in the reciprocal axes of the conventional cell.", "The values leave out spin–orbit coupling.", "The remaining notes are on the crystal's structure and ground state.", "r²SCAN+rVV10 can give a metal moments that are too large, or that the real one lacks, and can choose the wrong order."], "caution": "Some of these results are doubtful; see the notes after them.", "values": {"conductivity_W_per_m_K": null}, "structure": {"cell": {"a": 6.289, "c": 12.904}, "sites": [["Ag", "4c", 0, 0.5, 0], ["Ag", "4e", 0, 0, 0.2416], ["Mn", "2a", 0, 0, 0], ["Te", "8i", 0.2543, 0.2543, 0.1244]], "relaxed_in": "r²SCAN+rVV10", "starting_structure": "a calculated one from the Alexandria database"}, "ground_state": {"method": "r²SCAN+rVV10", "program": "dft", "energy_above_hull_meV_per_atom": 108, "magnetic_order": "antiferromagnetic", "kind_of_order_is_decided_in_this_method": false}, "notes_on_the_results": {"notes": ["The conductivity isn't settled, since in displacements as large as thermal motion's at 600 K the cubic forces are 43.9% of the harmonic ones, and we trust force constants of the lattice at rest only up to 30%. The fitted force constants give no imaginary phonon.", "Its phonons' widths are on average 20.9% of their frequencies, counting none as over 100%, where we trust this perturbation theory only up to 8%. Without four-phonon scattering, whose calculated rates are unsure once they are so high, the mean width would be 8.9%. The solution itself came to 0.32 W/(m K), as a mean over directions. That and the figures below may be far off, and count as no values. In our tests, crystals that were too anharmonic mostly came out at 0.4 to 0.9 times their measured conductivities, but CuI at 4 times. The force constants were fitted to the forces in 66 randomly displaced supercells, without the long-range forces of Born charges, which need a gap.", "By direction, the solution came to 0.31 W/(m K) in the plane of a and b, and 0.33 along c.", "The forces are those of the antiferromagnetic state that was calculated, at 0 K. Its spins then have less symmetry than the crystal, so the fit averages the force constants over their domains, and misses the harmonic forces by 1.2%. Heat that the spins carry is left out, and so is their scattering of phonons. That scattering would lower the lattice's part, above all where the spins are disordered. In r²SCAN+rVV10 the crystal has no gap, or one of under 0.1 eV. Heat that electrons carry, which is most of a good metal's, is left out, and so is their scattering of phonons. In our test, InAs, InSb and black phosphorus, whose calculated gaps are under 0.1 eV, came within 13% of their measured conductivities. Cu, TiC and θ-TaN came within 15% of the lattice's part in published calculations that have that scattering, but W was 4 times as high. Al was about 2 to 3.5 times as high as published even without it. TiN, HfN, TaC and NbC, which were checked for their high values, were 4 to 9 times as high as published lattice parts.", "The heat capacity is 1.45 MJ/(m³ K). In displacements as large as classical thermal motion's, the cubic forces are 44% of the harmonic ones. The strongest bonds set that figure, which says little of a loosely held atom. Over all the modes, most of which carry little heat, the phonons' widths are on average 20.9% of their frequencies, and would be 8.9% without four-phonon scattering. Four-phonon collisions make 48% of the scattering of those that carry the heat.", "Half of the heat is carried by phonons below 16 cm⁻¹, and nine tenths below 76, in a spectrum that reaches 172 and whose widest gap runs from 152 to 164. Half is carried by free paths of over 7.3 nm, in modes that hold 0.51% of the heat capacity. Half is carried by phonons that are faster than 1.1 km/s, and half by those that live longer than 5.1 ps. These medians follow whichever modes still carry the heat, so more scattering can raise them.", "By frequency, in steps of 10 cm⁻¹ from zero, the shares of the heat are 20, 41, 14, 6, 2, 2, 4, 3 and 5%, with 4% above 90. By branch, counted from the lowest at each wavevector, the first 6 carry 22, 27, 24, 2, 3 and 2%, and the other 21 together 21%.", "These are the 8 modes with the largest shares of the heat on this mesh of 1,210 wavevectors, each with its number of equivalent wavevectors, its frequency, speed and lifetime, and their joint share: branch 3 at q = (1/11, 0, 0), ×4, 13 cm⁻¹, 2.7 km/s, 17 ps, 8.4%; branch 3 at q = (0, 0, 1/5), ×2, 15 cm⁻¹, 2.9 km/s, 12 ps, 4.0%; branch 3 at q = (1/11, 1/11, 0), ×4, 19 cm⁻¹, 2.8 km/s, 8.4 ps, 3.7%; branch 3 at q = (1/11, 0, 1/5), ×8, 21 cm⁻¹, 2.8 km/s, 3.5 ps, 3.1%; branch 1 at q = (1/11, 0, 0), ×4, 6 cm⁻¹, 1.2 km/s, 32 ps, 3.0%; branch 2 at q = (1/11, 0, 0), ×4, 6 cm⁻¹, 1.2 km/s, 31 ps, 2.8%; branch 2 at q = (1/11, 0, 1/5), ×8, 9 cm⁻¹, 1.2 km/s, 16 ps, 2.8%; branch 1 at q = (0, 0, 1/5), ×2, 7 cm⁻¹, 1.2 km/s, 40 ps, 2.2%. The modes nearest Γ also stand for the longer waves that the mesh misses, so their shares, and those of the lowest frequencies, depend on the mesh. The four-phonon rates are sampled at random, so the lifetime and share of a mode that is scattered mostly that way can be far off.", "It would be 59% higher without four-phonon scattering, the same with one isotope of each element, and the same by relaxation times, which treat every collision as resisting the flow. Tunnelling between modes gives 55% of it, or 0.17 W/(m K), which is left out of the shares of the heat above. Our own correction for the longest sound waves, which phono3py's mesh samples poorly, gives 7% of the conductivity. In grains of 100 nm, whose walls scatter every phonon, it is 0.30 W/(m K), or 94% as much. That includes 0.17 W/(m K) of tunnelling, which was calculated again with the walls' scattering added to the modes' widths. Of the heat in those grains, tunnelling aside, half is carried below 19 cm⁻¹ and nine tenths below 80, and the lowest three branches carry 69%. With tunnelling, the conductivity within such a grain is 0.29 W/(m K) along a, 0.29 along b and 0.30 along c. Tunnelling isn't calculated again for the mean values without four-phonon scattering and with one isotope of each element, but is held at 0.17 W/(m K).", "By the fitted force constants, the lowest optical mode at Γ is 28 cm⁻¹, moving the atoms mostly perpendicular to c, with 54% of its kinetic energy on Ag (28% on Ag1 and 26% on Ag2) and 46% on Te; and the lowest mode of the waves that double the cell, at q = (1/2, 1/2, 0), is 18 cm⁻¹, moving the atoms mostly perpendicular to c, with 51% of its kinetic energy on Te and 49% on Ag (49% on Ag1). Under 40 cm⁻¹ the fit can be off by tens of cm⁻¹, and can hide a weak instability. A mode can be low because its atoms are heavy, so these shares needn't show which atom is held most loosely.", "At 600 K its phonons are strongly damped. Heat then also shifts their frequencies, which is left out, and can change the value by a third or more.", "A separate calculation of its harmonic spectrum, by frozen waves, found no imaginary mode at its own wavevectors.", "The remaining notes are on the crystal's structure and ground state.", "The magnetic order is undecided, since the lowest states are too close to rank with confidence.", "In its magnetic order, a distortion strains the crystal by up to 0.3% and shifts atoms by up to 0.03 Å, which is averaged out in the structure that is given."]}, "run_times": {"this_property": ["Drawing of randomly displaced supercells: 1 s on 4 vCPUs (Intel Xeon).", "r²SCAN+rVV10 single point, 70 runs (spin-polarised): from 61 s (54 atoms, 12 k-points) to 8.2 min (90 atoms, 16 k-points) on 16 vCPUs, summing to 3.0 h.", "phono3py and FourPhonon, phonon Boltzmann transport with three-phonon scattering and randomly sampled four-phonon processes, after a fit of force constants to given forces (9 atoms, 1,210 three-phonon q-points): 4.0 min on 16 vCPUs (Intel Xeon).", "Together these used 49 vCPU-hours."]}}